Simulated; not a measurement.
{"formula": "Sc3RuGe3", "space_group": "C2/m", "property": "electric field gradients and quadrupole couplings", "method": {"name": "r²SCAN", "program": "dft", "known_error": "In our tests on 74 crystals, 83 quadrupole couplings of various elements lay typically 10% from the measured ones, and within 25% four times in five, though small ones can be far off."}, "notes": ["The gradients are for atoms at rest. Vzz is the tensor's principal value of largest size. A coupling is the size of eQVzz/h, for the isotope's tabulated quadrupole moment Q (Stone, IAEA, INDC(NDS)-0833, 2021). A site's number counts its element's sites in the structure's order."], "caution": "Some of these results are doubtful; see the notes after them.", "structure": {"cell": {"a": 10.195, "b": 4.092, "c": 13.12, "beta": 110.07}, "sites": [["Sc", "4i", 0.0225, 0, 0.3766], ["Sc", "4i", 0.0987, 0, 0.921], ["Sc", "4i", 0.2374, 0, 0.2281], ["Ru", "4i", 0.256, 0, 0.5904], ["Ge", "4i", 0.3687, 0, 0.4519], ["Ge", "4i", 0.3732, 0, 0.9262], ["Ge", "4i", 0.4657, 0, 0.7641]], "relaxed_in": "r²SCAN", "starting_structure": "a calculated one from the Alexandria database"}, "values": {"sites": {"Sc1": {"Vzz_1e21_V_per_m2": -2.02, "asymmetry": 0.05, "Vzz_axis": "at 81° to its shortest bond (to Ge)", "isotope": "45Sc", "quadrupole_coupling_size_MHz": 10.8, "highest_NQR_line_MHz": 2.31}, "Sc2": {"Vzz_1e21_V_per_m2": -1.21, "asymmetry": 0.52, "Vzz_axis": "at 85° to its shortest bond (to Ge)", "isotope": "45Sc", "quadrupole_coupling_size_MHz": 6.46, "highest_NQR_line_MHz": 1.34}, "Sc3": {"Vzz_1e21_V_per_m2": 1.27, "asymmetry": 0.87, "Vzz_axis": "along a (towards a neighbouring Ge)", "isotope": "45Sc", "quadrupole_coupling_size_MHz": 6.78, "highest_NQR_line_MHz": 1.33}, "Ru": {"Vzz_1e21_V_per_m2": -3.39, "asymmetry": 0.8, "isotope": "101Ru", "quadrupole_coupling_size_MHz": 37.7, "highest_NQR_line_MHz": 10.3}, "Ge1": {"Vzz_1e21_V_per_m2": -8.17, "asymmetry": 0.78, "isotope": "73Ge", "quadrupole_coupling_size_MHz": 38.7, "highest_NQR_line_MHz": 6.12}, "Ge2": {"Vzz_1e21_V_per_m2": -7.45, "asymmetry": 0.4, "isotope": "73Ge", "quadrupole_coupling_size_MHz": 35.3, "highest_NQR_line_MHz": 5.81}, "Ge3": {"Vzz_1e21_V_per_m2": 9.11, "asymmetry": 0.02, "isotope": "73Ge", "quadrupole_coupling_size_MHz": 43.2, "highest_NQR_line_MHz": 7.2}}}, "ground_state": {"method": "r²SCAN", "program": "dft", "energy_above_hull_meV_per_atom": 32, "magnetic_order": "none"}, "notes_on_the_results": {"notes": ["At Ru, Ge1, Ge2 and Ge3, a coarser mesh of k-points may change the gradient by up to a quarter, or by 0.04 × 10²¹ V/m² where it is small.", "Where the asymmetry is near 1, Vzz's sign and axis say little."]}, "run_times": {"this_property": ["r²SCAN single point with electric field gradients, 2 runs (14 atoms): 18 s (800 k-points) and 34 s (400 k-points) on 16 vCPUs."]}}